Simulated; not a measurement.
{"molecule": "MoO2Cl(OtBu)", "what": "The cross section and rate for the ionisation of (tert-butoxo)chlorodioxomolybdenum by electrons, with its polarisability, in the gas", "formula": "C4H9ClMoO3", "ligands": {"OtBu": "tert-butoxo"}, "about": "Each species is calculated as one molecule in vacuum, in its lowest form found. Molecules are chosen to fill series, and some have never been made.", "series": ["The ions of MoO2ClX, in the gas"], "method": {"structure": "The lowest form found of the neutral, a singlet, from starts that the learned potential OrbMol-v2 proposed. It was relaxed in ωB97X-D3(BJ), in PySCF.", "cross_section": "The binary-encounter-Bethe (BEB) model of Kim and Rudd (Phys. Rev. A 50, 3954), a formula with no fitted constant, on the binding and kinetic energies of Hartree–Fock orbitals from PySCF 2.15.1. Those are in def2-TZVP. The level with the largest share (79%) of the orbital that ωB97X-D3(BJ)'s ion lacks is moved to ωB97M-V's vertical ionisation energy, as is any that lies above that, and the others keep Hartree–Fock's energies, which are often too deep. The rates depend strongly on those levels, so they're rougher than the peak. It's the total over all the ions that a collision gives, but leaves out excitation followed by autoionisation. Orbitals of like energies are listed together. Atoms beyond Ne have that basis uncontracted, and SBKJC core potentials, after Huo and Kim (Chem. Phys. Lett. 319, 576). Ionisation from those cores is left out.", "on_G₀W₀'s_levels": "The same sum, on ωB97X-D3(BJ)'s orbitals in that basis, with their binding energies from PySCF's G₀W₀ (density-fitted, by analytic continuation), and with no level moved. Each estimates a band of the photoelectron spectrum, without spin–orbit coupling, though beyond about 20 eV a real band often breaks up into satellites. Levels that DFT puts deeper than 40 eV only keep DFT's energies, and are marked so. A level's make-up is Löwdin's, in the free atoms' orbitals.", "dipole_and_polarisability": "ωB97M-V without its VV10 term, in PySCF, with all electrons in x2c-TZVPPall and diffuse functions. The polarisability is the electronic part alone, from the dipole in small static fields."}, "checks_against_measurements": ["On 1 measured peak cross section of a transition metal's compound, BEB on Hartree–Fock's levels is off by 0.30 Å² (2.0%), but that is too few to judge. BEB on G₀W₀'s levels is off by 9.7%.", "The rates, and the cross sections away from the peak, aren't checked.", "On 23 measured first photoelectron bands of transition metals' compounds (mostly closed shells), G₀W₀ is off by a mean of 0.25 eV (2.6%) and at most 0.7 eV, which passes the limit of 5% that was set beforehand. Their deeper levels aren't checked.", "On 16 measured polarisabilities (of hydrides, halides, three metallocenes and OsO4), ωB97M-V is off by a mean of 0.31 Å³ (3.6%), which passes the limit of 6% that was set beforehand, as do its trends. It had no case like this one, so this counts as unchecked."], "doubts": ["Some of these results are doubtful; see the notes after them."], "vertical_ionisation_energy_eV": {"ωB97M-V": 10.97, "PBE0-D3(BJ)": 10.66, "r²SCAN-D4": 10.37, "B2GP-PLYP-D3(BJ)": 11.24}, "Hartree–Fock_orbitals_[binding_eV,kinetic_eV,electrons]": [[12.6, 45.2, 2, "moved to the ionisation energy"], [12.9, 42.4, 4], [13.2, 37.4, 2], [13.6, 56.4, 2], [13.9, 42.6, 2], [14.4, 40.4, 4], [14.7, 28.9, 2], [14.9, 41.5, 2], [15.3, 40.5, 2], [15.5, 32.4, 2], [15.8, 41.6, 2], [16.2, 37.7, 4], [16.9, 56.3, 2], [17.2, 51.9, 2], [17.9, 36.1, 2], [18.2, 41.0, 2], [18.6, 38.9, 2], [21.7, 45.0, 2], [26.2, 35.0, 4], [29.7, 41.2, 2], [29.8, 16.8, 2], [34.3, 82.8, 4], [37.2, 70.5, 2], [55.9, 50.2, 6], [87.2, 33.1, 2], [306.4, 435.9, 8], [560.7, 794.6, 6]], "BEB_cross_section_Å²": {"12 eV": 0.0882, "15 eV": 0.917, "20 eV": 4.75, "30 eV": 11.2, "50 eV": 17.4, "70 eV": 19.3, "100 eV": 19.5, "200 eV": 16.2, "500 eV": 9.86, "1000 eV": 6.07}, "its_peak": {"eV": 86, "Å²": 19.6}, "BEB_rate_coefficient_for_Maxwellian_electrons_m³_per_s": {"kT = 2 eV": {"value": 1.5e-16, "with_the_methods'_highest_and_lowest_ionisation_energies": [1.4e-16, 1.7e-16]}, "kT = 3 eV": {"value": 1.8e-15, "with_the_methods'_highest_and_lowest_ionisation_energies": [1.8e-15, 2e-15]}, "kT = 5 eV": {"value": 1.6e-14, "with_the_methods'_highest_and_lowest_ionisation_energies": [1.6e-14, 1.7e-14]}, "kT = 10 eV": {"value": 1.1e-13, "with_the_methods'_highest_and_lowest_ionisation_energies": [1.1e-13, 1.1e-13]}}, "on_G₀W₀'s_levels": {"G₀W₀_levels_[binding_eV,kinetic_eV,electrons,make-up]": [[11.2, 52.5, 2, "54% O 2p, 22% C 2p"], [11.4, 58.0, 2, "64% O 2p, 25% C 2p"], [11.5, 50.6, 2, "59% O 2p, 35% Cl 3p"], [11.9, 41.9, 4, "53% Cl 3p, 40% O 2p"], [12.6, 43.7, 2, "43% O 2p, 25% Cl 3p"], [13.2, 39.1, 4, "42% C 2p, 22% O 2p"], [13.5, 46.0, 2, "41% O 2p, 23% C 2p"], [13.8, 29.5, 2, "56% C 2p, 40% H 1s"], [14.0, 39.0, 2, "33% C 2p, 20% H 1s"], [14.3, 33.5, 2, "33% C 2p, 20% H 1s"], [14.4, 42.8, 2, "30% C 2p, 29% O 2p"], [14.7, 37.4, 2, "37% C 2p, 24% O 2p"], [14.7, 48.0, 4, "38% O 2p, 24% Mo 4d"], [14.9, 51.6, 2, "51% O 2p, 31% Mo 4d"], [16.2, 35.6, 4, "48% C 2p, 23% O 2p"], [16.9, 37.2, 2, "50% C 2p"], [19.3, 47.1, 2, "29% O 2p, 21% C 2s"], [23.2, 35.8, 4, "47% C 2s, 31% H 1s"], [24.7, 17.0, 2, "88% Cl 3s"], [25.6, 43.4, 2, "51% C 2s"], [28.3, 84.3, 4, "81% O 2s"], [31.1, 69.9, 2, "62% O 2s"], [49.1, 49.9, 6, "94% Mo 4p", "DFT's"], [76.0, 33.2, 2, "95% Mo 4s", "DFT's"], [280.4, 435.5, 8, "99% C 1s", "DFT's"], [524.0, 793.8, 6, "100% O 1s", "DFT's"]], "BEB_cross_section_Å²": {"12 eV": 0.134, "15 eV": 1.92, "20 eV": 6.95, "30 eV": 14.4, "50 eV": 21.0, "70 eV": 22.9, "100 eV": 22.8, "200 eV": 18.7, "500 eV": 11.2, "1000 eV": 6.87}, "its_peak": {"eV": 82, "Å²": 23.0}, "BEB_rate_coefficient_for_Maxwellian_electrons_m³_per_s": {"kT = 2 eV": 2.7e-16, "kT = 3 eV": 2.9e-15, "kT = 5 eV": 2.4e-14, "kT = 10 eV": 1.4e-13}, "agreement": "Its first level, at 11.23 eV, is 2% above ωB97M-V's vertical ionisation energy. Its peak is 18% above that on Hartree–Fock's levels, and its rate at kT = 3 eV is 60% above theirs."}, "in_ωB97M-V": {"dipole_moment_D": 4.25, "mean_polarisability_Å³": 16.6}, "atoms_in_ωB97X-D3(BJ)_Å": "Mo 0.000 0.000 0.000; O 0.421 -0.708 1.453; O 1.202 1.071 -0.432; Cl -1.969 1.093 0.249; C -1.674 -2.874 -0.297; C -0.500 -2.693 -1.258; C 0.741 -3.443 -0.785; C -0.883 -3.069 -2.686; O -0.160 -1.277 -1.306; H -2.529 -2.256 -0.611; H -1.995 -3.927 -0.280; H -1.388 -2.595 0.730; H 1.030 -3.117 0.226; H 0.540 -4.525 -0.754; H 1.582 -3.263 -1.471; H -1.145 -4.137 -2.739; H -1.749 -2.479 -3.020; H -0.043 -2.878 -3.371", "notes_on_the_results": {"doubts": ["In the reference determinant of B2GP-PLYP-D3(BJ), MoO2Cl(OtBu)⁺ at the neutral's structure is a mixture of spins (⟨S²⟩ is 0.93, against 0.75 for a pure doublet), which makes B2GP-PLYP-D3(BJ) less sure."]}, "run_times": ["ωB97X-D3(BJ) relaxations of a neutral species, with its vibrations, and its single points in four functionals and with spin–orbit coupling, and its ions at that structure, its Hartree–Fock orbitals and its dipole in small fields, in PySCF (18 atoms): 2,121 s on 8 vCPUs (Intel Xeon).", "ωB97X-D3(BJ) single points of a neutral and its cation, with the neutral's Hartree–Fock orbitals and G0W0 levels, in PySCF (18 atoms): 313 s on 8 vCPUs (AMD EPYC)."]}